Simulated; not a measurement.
{"formula": "Ca2Ni16Zn", "space_group": "R3m", "property": "magnetocrystalline anisotropy and orbital moments", "method": {"name": "r²SCAN with spin–orbit coupling, in the projected form, by second variation, summed by tetrahedra, without the spins' canting", "program": "dft", "known_error": "On 20 ferromagnetic metals in our tests, given their measured structures and orders, it had the measured easy direction for 16 and the anisotropy constant within a factor of two for 10, but another order can reverse its sign. r²SCAN has no unique form for spins that can tilt. On 60 random magnets with small cells, in the DFT code but with smearing, older PAW data and coarser k-meshes, the spin–orbit part in its multicollinear form, which we trust less, differed from the projected form's by a median of 21%, and had the other sign for 6."}, "notes": ["The anisotropy field is 2K/M, the magnetic hardness is √(K/μ₀M²), and the bound on the energy product is for a coercivity as large as that field.", "The anisotropy is for 0 K, and includes the dipolar energy. We haven't tested the orbital moments against measurements.", "An element's sites are numbered as they come in the structure.", "The remaining notes are on the crystal's structure and ground state.", "r²SCAN can give a metal moments that are too large, or that the real one lacks, and can choose the wrong order."], "structure": {"cell": {"a": 8.276, "c": 11.969}, "sites": [["Ca", "3a", 0, 0, 0], ["Ca", "3a", 0, 0, 0.31], ["Ni", "3a", 0, 0, 0.5545], ["Ni", "9b", 0.165, 0.835, 0.4859], ["Ni", "9b", 0.165, 0.835, 0.8321], ["Ni", "9b", 0.1685, 0.8315, 0.1407], ["Ni", "18c", -0.0002, 0.2916, 0.6524], ["Zn", "3a", 0, 0, 0.7518]], "relaxed_in": "r²SCAN", "starting_structure": "a calculated one from the Alexandria database"}, "values": {"anisotropy_constant_MJ_per_m3": 0.59, "anisotropy_energy_meV_per_magnetic_atom": 0.054, "easy_axis": "c", "direction_is_clear_of_the_k_point_error": true, "anisotropy_field_T": 3.3, "magnetic_hardness_parameter": 1.93, "bound_on_the_energy_product_kJ_per_m3": 39, "spin_magnetisation_T": 0.45, "orbital_moments_μB": {"spins along c": {"Ni1": 0.055, "Ni2": 0.044, "Ni3": 0.042, "Ni4": 0.043, "Ni5": 0.057}, "spins along a": {"Ni1": 0.048, "Ni2": 0.037, "Ni3": 0.046, "Ni4": 0.047, "Ni5": 0.048}}}, "ground_state": {"method": "r²SCAN", "program": "dft", "energy_above_hull_meV_per_atom": 11, "magnetic_order": "ferromagnetic"}, "notes_on_the_results": {"notes": ["Spin–orbit coupling is added to the collinear state by second variation. In r²SCAN the spin moments within atomic spheres are Ca1 −0.06, Ca2 −0.06, Ni1 0.63, Ni2 0.61, Ni3 0.61, Ni4 0.64, Ni5 0.71 μB.", "The easy axis is c. Spins at right angles to it, along a, cost 0.054 meV per magnetic atom more, so K = 0.59 MJ/m³, to within about 0.02 from the k-points and how they are summed.", "In meV per magnetic atom, the energy along a less that along c is made of +0.055 from spin–orbit coupling in second variation with smearing, −0.002 from removing the smearing and +0.001 from the dipolar fields between the atoms (without a sample's shape). Half the change in each element's spin–orbit energy is Ca +0.000, Ni +0.055, Zn +0.000. That splits what two elements cause together equally between them, and would add up to the first part if second order were exact.", "Orbital moments are means over a site's atoms, projected on orthogonalised (Löwdin) atomic orbitals, in second variation, and positive where parallel to the atom's spin.", "The dipolar part is summed over the spin density of the run without spin–orbit coupling. It leaves out each atom's field on itself, taking an atom to be all the points that lie nearest to it.", "In its projected form, r²SCAN sees the spin density only along the direction that is being tested, so a tilt of the spins away from that direction has no exchange field. Symmetry lets the spins cant when they lie along some of these directions. The projected form leaves out the energy of that canting, which can exceed the whole anisotropy, and reverse its sign.", "The finest k-mesh has 4,725 points. The directions' energies are summed on it by tetrahedra, which have no smearing but converge more slowly with the k-mesh. The density, the spin and orbital moments and the elements' shares have a Gaussian smearing of 0.1 eV. The PAW data and the cutoff, of 528 eV, are the defaults of the DFT code."]}, "run_times": {"this_property": ["r²SCAN single point (19 atoms, 175 k-points, spin-polarised): 2.0 min on 8 vCPUs (Intel Xeon).", "NumPy and SciPy, dipolar sum over the spin density: 13 s on 8 vCPUs (Intel Xeon).", "r²SCAN single point with force-theorem magnetic anisotropy, continued from the converged state, 2 runs (19 atoms, 175 k-points, spin-polarised): 11 min (1,400-point k-mesh for the non-self-consistent bands) and 23 min (4,725-point k-mesh for the non-self-consistent bands) on 8 vCPUs (Intel Xeon).", "Together these used 4.9 vCPU-hours."]}}